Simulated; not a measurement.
{"formula": "Al3O3N", "space_group": "Pnma", "property": "dielectric response", "method": {"name": "r²SCAN perturbation theory, at 0 K", "program": "dft", "known_error": "In our tests against measurements, in r²SCAN, electronic permittivities of main-group and closed-shell compounds were typically 4% too high (65 crystals), and static ones under 20 were 4% off (85, mostly measured at room temperature)."}, "notes": ["The indices and the reflectance, at normal incidence, hold well below the gap and above the vibrations, and the polarisability is by Clausius and Mossotti's relation. A single permittivity is a mean over directions, and the single index and the reflectance follow from the mean electronic permittivity. The principal indices are listed lowest first, and the birefringence is their spread.", "Tensors have x along a and y in the plane of a and b, and a Born tensor is that of the atom at its site's listed position, with a row for each direction of the field. An element's sites are numbered in the structure's order.", "The listed frequencies are harmonic, at Γ and transverse, with each degenerate set given once. Stability away from Γ wasn't calculated.", "The remaining notes are on the crystal's structure and ground state.", "The gap in r²SCAN is typically 20 to 30% too narrow, by our tests."], "structure": {"cell": {"a": 5.66, "b": 5.613, "c": 7.995}, "sites": [["Al", "4a", 0, 0, 0], ["Al", "4c", 0.007, 0.25, 0.3822], ["Al", "4c", 0.2499, 0.25, 0.7429], ["O", "4c", 0.2405, 0.25, 0.9876], ["O", "8d", 0.0017, 0.0134, 0.7539], ["N", "4c", 0.2729, 0.25, 0.5083]], "relaxed_in": "r²SCAN", "starting_structure": "a calculated one from the Alexandria database"}, "values": {"static_permittivity": 9.79, "electronic_permittivity": 3.38, "ionic_permittivity": 6.41, "refractive_index": 1.84, "principal_refractive_indices": [1.833, 1.839, 1.842], "birefringence": 0.009, "reflectance_below_the_gap": 0.087, "electronic_polarisability_Å3_per_formula_unit": 6.7, "static_permittivity_tensor": [[9.49, 0, 0], [0, 10.1, 0], [0, 0, 9.81]], "electronic_permittivity_tensor": [[3.39, 0, 0], [0, 3.36, 0], [0, 0, 3.38]], "born_charges_e": [{"site": "Al1", "mean": 2.86, "tensor": [[2.8, -0.14, 0], [-0.07, 2.98, -0.21], [-0.01, -0.16, 2.8]]}, {"site": "Al2", "mean": 2.87, "tensor": [[2.84, 0, 0.01], [0, 2.92, 0], [0.08, 0, 2.86]]}, {"site": "Al3", "mean": 2.9, "tensor": [[3.01, 0, -0.12], [0, 2.73, 0], [-0.17, 0, 2.97]]}, {"site": "O1", "mean": -2.14, "tensor": [[-2.38, 0, -0.18], [0, -2.06, 0], [-0.2, 0, -1.97]]}, {"site": "O2", "mean": -2.11, "tensor": [[-1.93, 0.01, 0.03], [0.02, -2.19, -0.21], [0.03, -0.21, -2.2]]}, {"site": "N", "mean": -2.29, "tensor": [[-2.4, 0, -0.14], [0, -2.2, 0], [-0.13, 0, -2.26]]}], "infrared_active_frequencies_cm-1": [243, 248, 265, 322, 337, 341, 342, 353, 368, 371, 404, 435, 452, 458, 468, 481, 493, 526, 528, 543, 604, 611, 613, 617, 635, 642, 659, 685, 691, 711, 721, 726, 767, 880, 926], "permittivity_that_each_adds": [0.03, 0.0, 0.03, 0.06, 0.0, 0.0, 0.36, 0.04, 0.04, 0.19, 0.08, 0.97, 0.4, 1.29, 0.14, 0.0, 0.7, 0.37, 0.21, 0.04, 0.0, 0.17, 0.53, 0.05, 0.0, 0.1, 0.2, 0.01, 0.08, 0.04, 0.04, 0.03, 0.1, 0.05, 0.05], "other_optical_frequencies_cm-1": [228, 237, 248, 255, 310, 312, 325, 335, 338, 344, 348, 373, 375, 382, 382, 384, 385, 387, 403, 405, 411, 439, 452, 464, 471, 489, 517, 535, 537, 539, 562, 593, 598, 606, 612, 616, 640, 696, 701, 712, 719, 723, 731, 792, 887, 906], "highest_polar_longitudinal_frequency_cm-1": 994}, "ground_state": {"method": "r²SCAN", "program": "dft", "energy_above_hull_meV_per_atom": 54, "magnetic_order": "none"}, "notes_on_the_results": {"notes": ["Of the 6.41 that the ions add to the mean permittivity, 1.29 comes from the vibration at 458 cm⁻¹ (kinetic energy 67% O and 33% Al), 0.97 from that at 435 cm⁻¹ (67% O and 33% Al) and 0.70 from that at 493 cm⁻¹ (71% O and 29% Al). The lowest vibration that adds 0.1 or more is at 342 cm⁻¹ (66% Al, 23% O and 11% N), and adds 0.36. The polar vibrations' mean frequency, weighted by what each adds and taken over inverse squares, is 472 cm⁻¹.", "The lowest optical vibration's kinetic energy is 75% Al and 15% O, and the highest one's 72% N and 18% Al.", "The structure's symmetry forbids piezoelectricity."]}, "run_times": {"this_property": ["r²SCAN DFPT Γ-point phonons, permittivity and Born charges with their ground state (28 atoms, 36 k-points, further k-points of its own for the field's response): 41 s on 16 vCPUs (AMD EPYC)."]}}